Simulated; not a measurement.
{"formula": "Rh5Ir4Pt", "space_group": "P4/mmm", "property": "relaxed structure and formation energy", "method": {"name": "r²SCAN", "program": "our DFT code", "known_error": "On alloys and other crystals with few anions or none in our tests, it missed measured formation enthalpies by 0.05 eV per atom and volumes by 1.5% on average. Its competing phases and elements may have used any of our builds. Put on one zero, their energies agreed within 0.13 meV per atom in nine of ten, but about one magnetic run in fifty ended in another state."}, "notes": ["A learned potential took the relaxation's first steps, and DFT finished it. No distortion of lower symmetry was looked for, except any that an order of spins or orbitals brings, so the crystal may be unstable against one.", "The values with spin–orbit coupling rest on a further run, with no atom moved. All the others leave it out. In our tests on six compounds, our DFT code and VASP differed by 0.01 eV per atom on average in the coupling's effect on the formation energy.", "The hull is built from a list of measured and predicted phases of these elements, in the same method. Most of those were relaxed by a learned potential and then loosely by DFT, which in a few left the potential's cell as it was.", "In our tests the cohesive energies of 22 transition metals missed by 0.4 eV per atom on average, and a compound carries its elements' errors in proportion.", "The states at the Fermi level are averaged over about 0.1 eV.", "A label such as Rh1 counts that element's sites, in the structure's order.", "The formation energy is relative to fcc Rh, fcc Ir and fcc Pt.", "Our list of phases has no other structure of this formula, so none was compared."], "values": {"formation_energy_eV_per_atom": -0.027, "energy_above_hull_meV_per_atom": 9, "cohesive_energy_eV_per_atom": 6.16, "band_gap_eV": 0.0, "states_at_fermi_level_per_eV_per_atom": 1.09, "unenhanced_sommerfeld_coefficient_mJ_per_K2_per_mol_of_atoms": 2.57, "density_g_per_cm3": 17.46, "volume_Å3_per_atom": 14.06, "magnetic_order": "none", "formation_energy_with_spin_orbit_eV_per_atom": -0.038, "band_gap_with_spin_orbit_eV": 0.0, "states_at_fermi_level_with_spin_orbit_per_eV_per_atom": 1.1, "dimensions_of_bonding": 3, "is_polar": false, "nearest_neighbours_Å": {"Rh–Ir": 2.66, "Pt–Pt": 2.7, "Rh–Rh": 2.7}, "neighbours": {"Rh1": "8 Ir at 2.70 Å and 4 Rh at 2.70 Å [cuboctahedron]", "Rh2": "4 Rh at 2.70 Å and 8 Ir at 2.71 Å [cuboctahedron]", "Rh3": "4 Ir at 2.66 Å, 4 Rh at 2.70 Å and 4 Pt at 2.77 Å [cuboctahedron]", "Ir1": "8 Rh (4 at 2.70 and 4 at 2.71 Å) and 4 Ir at 2.70 Å [cuboctahedron]", "Ir2": "8 Rh (4 at 2.66 and 4 at 2.71 Å) and 4 Ir at 2.70 Å [cuboctahedron]", "Pt": "4 Pt at 2.70 Å and 8 Rh at 2.77 Å [cuboctahedron]"}, "shortest_distances_of_other_pairs_Å": {"Ir–Pt": 3.87}, "lowest_mixture_of_other_formulas": [{"formula": "Rh4Ir5", "space_group": "I4/mmm", "share_of_atoms": 0.45, "formation_energy_eV_per_atom": -0.028, "structure_is_from": "OQMD"}, {"formula": "Rh2IrPt", "space_group": "P4/mmm", "share_of_atoms": 0.4, "formation_energy_eV_per_atom": -0.05, "structure_is_from": "our own calculations"}, {"formula": "Rh2Ir", "space_group": "Immm", "share_of_atoms": 0.15, "formation_energy_eV_per_atom": -0.025, "structure_is_from": "Alexandria"}], "energy_above_that_mixture_meV_per_atom": 9}, "structure": {"cell": {"a": 2.704, "c": 19.224}, "sites": [["Rh", "1a", 0, 0, 0], ["Rh", "2g", 0, 0, 0.1989], ["Rh", "2g", 0, 0, 0.3954], ["Ir", "2h", 0.5, 0.5, 0.0992], ["Ir", "2h", 0.5, 0.5, 0.2989], ["Pt", "1d", 0.5, 0.5, 0.5]], "relaxed_in": "r²SCAN", "before_relaxation": {"source": "a calculated one from the Alexandria database", "space_group": "P4/mmm", "cell": {"a": 2.732, "c": 19.362}, "sites": [["Rh", "1a", 0, 0, 0], ["Rh", "2g", 0, 0, 0.1989], ["Rh", "2g", 0, 0, 0.3954], ["Ir", "2h", 0.5, 0.5, 0.0992], ["Ir", "2h", 0.5, 0.5, 0.2987], ["Pt", "1d", 0.5, 0.5, 0.5]]}}, "notes_on_the_results": {"notes": ["No lower state came from starting with parallel or opposed spins."]}, "run_times": {"relaxation_and_ground_state": ["The learned potential PET-MAD, first guess at the structure, which DFT may not use (10 atoms): 16 s on 4 vCPUs (AMD EPYC).", "Our DFT code, r²SCAN single point, 20 runs: from 11 s (10 atoms, 242 k-points, light settings) to 43 s (20 atoms, 128 k-points, spin-polarised, light settings) on 4 vCPUs (AMD EPYC), summing to 7.6 min.", "Our DFT code, r²SCAN single point (20 atoms, 128 k-points, spin-polarised, light settings): 18 s on 16 vCPUs (AMD EPYC).", "Our DFT code, r²SCAN relaxation (10 atoms, 256 k-points, 5 steps): 20 s on 4 vCPUs (AMD EPYC).", "Our DFT code, r²SCAN relaxation (10 atoms, 676 k-points, 4 steps): 13 s on 16 vCPUs (AMD EPYC).", "Our DFT code, r²SCAN single point with band energies (10 atoms, 324 k-points, bands at 177 k-points): 12 s on 16 vCPUs (AMD EPYC).", "Our DFT code, r²SCAN single point with density of states (10 atoms, 162 k-points, 1,296-point k-mesh for the density of states): 24 s on 4 vCPUs (AMD EPYC).", "Our DFT code, r²SCAN+SOC single point with density of states (10 atoms, 162 k-points, 1,296-point k-mesh for the density of states): 27 s on 16 vCPUs (AMD EPYC).", "Together these used 53 vCPU-minutes."]}}